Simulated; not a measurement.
{"formula": "BaSr3Ca2", "space_group": "Cmcm", "property": "electric field gradients and quadrupole couplings", "method": {"name": "r²SCAN", "program": "dft", "known_error": "In our tests on 74 crystals, none a known magnet or with a U, 83 quadrupole couplings lay typically 10% from the measured ones, but small ones can be far off, and in four salts with nearly degenerate d orbitals Fe's Mössbauer splittings were mostly 1.6 to 3 times too large."}, "caution": "Some of these results are doubtful; see the notes after them.", "structure": {"cell": {"a": 20.933, "b": 7.472, "c": 8.167}, "sites": [["Ba", "4c", 0, 0.2331, 0.25], ["Sr", "4c", 0, 0.7341, 0.25], ["Sr", "8g", 0.1832, 0.9922, 0.25], ["Ca", "8e", 0.3516, 0, 0]], "relaxed_in": "r²SCAN", "starting_structure": "a calculated one from the Alexandria database"}, "values": {"sites": null}, "ground_state": {"method": "r²SCAN", "program": "dft", "energy_above_hull_meV_per_atom": 78, "magnetic_order": "ferromagnetic", "kind_of_order_is_decided_in_this_method": false}, "notes_on_the_results": {"notes": ["The run for the nuclei lost most of the crystal's weak moments, so its values aren't those of the magnetic state.", "The gradients are for atoms at rest. Vzz is the tensor's principal value of largest size, in 10²¹ V/m², and η its asymmetry. C_Q is the size of eQVzz/h, for ¹³⁷Ba, which has spin 3/2 and Q = +236 mb (Stone, IAEA, INDC(NDS)-0833, 2021). A site's number counts its element's sites in the structure's order. None is given as a value, since a gradient at Ba didn't settle.", "The gradient at Ba didn't settle, since its Vzz of about +5.03 changes by 3.75 on a coarser mesh of k-points.", "Vzz at other sites: Sr1 +4.56, Sr2 −2.21 to −2.14, Ca −0.42. Vzz at Sr2 and Ca is unsure, since it changes much with the k-points.", "At another element's site that isn't called unsure, a coarser mesh of k-points may change the gradient by up to a quarter, or by 0.04 × 10²¹ V/m² where it is small.", "The remaining notes are on the crystal's structure and ground state.", "Another structure of this formula, one from Alexandria in space group P4/mmm, lies 35 meV per atom below the crystal.", "DFT often gives a metal weak moments that the real one lacks, so this one's may not be real.", "In its magnetic order, a distortion shifts atoms by up to 0.01 Å, which is averaged out in the structure that is given."]}, "run_times": {"this_property": ["r²SCAN single point with electric field gradients, 2 runs (12 atoms, spin-polarised): 20 min (324 k-points) and 23 min (144 k-points) on 16 vCPUs (Intel Xeon)."]}}